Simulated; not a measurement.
{"formula": "DyAsO", "space_group": "Imm2", "property": "band gap", "method": {"name": "HSE06, without phonons or spin–orbit coupling", "program": "our DFT code", "known_error": "In our tests HSE06 closed several narrow gaps, of up to 0.3 eV, and an optical one of 0.75 eV. A zero can also be false where the real crystal has a lower symmetry."}, "notes": ["The calculation keeps the crystal's symmetry, so it could miss a gap that needs orbitals or charges to order, or atoms to pair.", "The remaining notes are on the crystal's structure and ground state.", "Dy is calculated as trivalent, with its 4f electrons held in the core, so their moment and levels are left out. Its PAW file is pslibrary's, regenerated with an added f projector that was set by agreement with VASP."], "values": {"band_gap_eV": 0.0}, "structure": {"cell": {"a": 3.932, "b": 14.157, "c": 3.95}, "sites": [["Dy", "4d", 0, 0.1738, 0], ["As", "2a", 0, 0, 0.4977], ["As", "2b", 0, 0.5, 0.4151], ["O", "4d", 0, 0.2495, 0.5002]], "relaxed_in": "r²SCAN", "starting_structure": "a guess, made by putting other elements into another crystal's structure, and relaxing or resizing it with learned potentials"}, "ground_state": {"method": "r²SCAN", "program": "our DFT code", "energy_above_hull_meV_per_atom": 0, "band_gap_eV": 0.0, "magnetic_order_without_4f_moments": "none"}, "notes_on_the_results": {"notes": ["The remaining notes are on the crystal's structure and ground state.", "The crystal's relaxation began in space group Cm with 6 atoms in the primitive cell, and ended within 0.03 Å of the higher symmetry of space group Imm2."]}, "run_times": {"this_property": ["Our DFT code, HSE06 single point with band energies (6 atoms, 147 k-points, bands at 6 k-points): 3.1 min on 16 vCPUs (Intel Xeon)."]}}